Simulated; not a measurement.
{"formula": "HoFe6Ga6", "space_group": "Immm", "property": "plasma frequency and Fermi velocity", "method": {"name": "r²SCAN", "program": "Our DFT code and BoltzTraP2 26.3.1", "known_error": "In our tests on 28 metals, its plasma frequencies missed the measured ones by 13% in the median and were mostly too high, most of all in the magnets Fe and FeSn, at 1.7 and 2.6 times the measured."}, "notes": ["BoltzTraP2 interpolated the bands from 4508 irreducible k-points. The sums over the Fermi surface are at 300 K, without spin–orbit coupling. The plasma frequency is Drude's, unscreened. All electrons are taken to have one mean free path λ, which isn't calculated. Correlations that make electrons heavier are left out.", "These are the figures of the magnetic order that is given, and can change much with that order.", "The remaining notes are on the crystal's structure and ground state.", "Ho is calculated as trivalent, with its 4f electrons held in the core, so their moment and levels are left out. Its PAW file is pslibrary's, regenerated with an added f projector that was set by agreement with VASP.", "r²SCAN can give a metal moments that are too large, or that the real one lacks, and can choose the wrong order."], "values": {"plasma_frequency_eV": 3.09, "rms_fermi_velocity_1e5_m_per_s": 3.69, "resistivity_times_mean_free_path_1e-16_ohm_m2": 22.7, "lowest_plasma_frequency_eV": 2.51, "highest_plasma_frequency_eV": 3.91, "resistivity_times_mean_free_path_along_best_axis_1e-16_ohm_m2": 17.0, "resistivity_times_mean_free_path_along_worst_axis_1e-16_ohm_m2": 28.9, "spin_polarisation_of_current_percent": 67}, "structure": {"cell": {"a": 5.003, "b": 8.536, "c": 8.606}, "sites": [["Ho", "2a", 0, 0, 0], ["Fe", "4h", 0, 0.258, 0.5], ["Fe", "8k", 0.25, 0.25, 0.25], ["Ga", "4g", 0, 0.3332, 0], ["Ga", "4i", 0, 0, 0.3453], ["Ga", "4j", 0.5, 0, 0.1869]], "relaxed_in": "r²SCAN", "starting_structure": "a calculated one from the Materials Project"}, "ground_state": {"method": "r²SCAN", "program": "our DFT code", "energy_above_hull_meV_per_atom": 0, "magnetic_order_without_4f_moments": "ferromagnetic"}, "notes_on_the_results": {"notes": ["The plasma frequency is 3.91 eV along b, 2.67 along a and 2.51 along c, with a root mean square of 3.09.", "The resistivity times λ is 17.0 × 10⁻¹⁶ Ω m² along b, 25.9 along a and 28.9 along c, with a harmonic mean of 22.7.", "The mean plasma frequency is 2.82 eV for the majority spin and 1.26 eV for the minority spin, which add in squares. In these sums the two spins have 0.29 and 0.09 states per eV and atom, with root-mean-square velocities of 3.85 and 3.11 × 10⁵ m/s. With one relaxation time, the current's spin polarisation is 67%, in favour of the majority spin."]}, "run_times": {"this_property": ["Our DFT code, r²SCAN single point with band energies, 19 runs (13 atoms, 576 k-points, spin-polarised): from 32 s (bands at 72 k-points) to 87 s (bands at 501 k-points) on 16 vCPUs (AMD EPYC), summing to 18 min.", "BoltzTraP2, band interpolation and Boltzmann transport, 4 runs (13 atoms): from 7 s (16 bands, 200 irreducible k-points) to 16 s (16 bands, 1,245 irreducible k-points) on 4 vCPUs (AMD EPYC), summing to 40 s.", "BoltzTraP2, band interpolation and Boltzmann transport (13 atoms, 16 bands, 4,508 irreducible k-points): 1.8 min on 32 vCPUs (AMD EPYC).", "Together these used 5.9 vCPU-hours."]}}